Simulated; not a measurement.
{"formula": "Ba3Er4O9", "space_group": "R32", "property": "elastic stiffness", "method": {"name": "r²SCAN, from the stresses under strains of about 1% with the atoms relaxed, at 0 K", "program": "our DFT code", "known_error": "In our tests of r²SCAN on semiconductors and insulators without moments, the bulk modulus was typically 6% from the measured one (167 crystals), and the shear modulus 4%, mostly too high (57)."}, "notes": ["The constants are the independent ones, in Voigt's notation, with x along a and y in the plane of a and b.", "The first three moduli are a polycrystal's, as Hill's means of Reuss's and Voigt's bounds, and they give the sound speeds and the Debye temperature. The hydrostatic bulk modulus is a single crystal's, in the limit of zero pressure. The minimum conductivity is Cahill's estimate of what vibrations alone would carry in the same solid fully disordered, at high temperature, and isn't the crystal's.", "An elastically stable crystal can still have unstable vibrations.", "With 4f held in the core, any softening from those electrons' order or their response to a strain is left out. In our tests on 19 such crystals of trivalent lanthanides, eight of them elements, the bulk modulus was typically 4% from the measured one.", "The remaining notes are on the crystal's structure and ground state.", "A measured crystal that otherwise matches it is reported with a distortion to a lower symmetry, which the calculated one lacks.", "Er is calculated as trivalent, with its 4f electrons held in the core, so their moment and levels are left out. Its PAW file is pslibrary's, regenerated with an added f projector that was set by agreement with VASP.", "The gap in r²SCAN is usually too narrow, but the 4f levels that are left out, above all Pr's and Tb's, can really lie inside a wide gap, and make the real one narrower still."], "values": {"bulk_modulus_GPa": 117, "shear_modulus_GPa": 55.7, "young_modulus_GPa": 144, "poisson_ratio": 0.29, "elastically_stable": true, "elastic_constants_GPa": {"C11": 203, "C12": 87.9, "C13": 60.1, "C33": 227, "C44": 44.2, "C14": -5.7}, "density_g_per_cm3": 7.68, "hydrostatic_bulk_modulus_GPa": 117, "bulk_modulus_bounds_GPa": [117, 117], "shear_modulus_bounds_GPa": [53.9, 57.6], "universal_anisotropy_index": 0.35, "bulk_over_shear_modulus": 2.09, "young_moduli_along_x_y_z_GPa": [158, 158, 203], "linear_compressibilities_along_x_y_z_per_TPa": [2.84, 2.84, 2.9], "longitudinal_sound_speed_km_per_s": 4.99, "transverse_sound_speed_km_per_s": 2.69, "mean_sound_speed_km_per_s": 3.01, "debye_temperature_K": 351, "minimum_lattice_thermal_conductivity_W_per_m_K": 0.89}, "structure": {"cell": {"a": 6.041, "c": 25.128}, "sites": [["Ba", "3a", 0, 0, 0], ["Ba", "6c", 0, 0, 0.4177], ["Er", "6c", 0, 0, 0.1569], ["Er", "6c", 0, 0, 0.2819], ["O", "9d", 0.5569, 0, 0], ["O", "18f", 0.0132, 0.4536, 0.4438]], "relaxed_in": "r²SCAN", "starting_structure": "a measured one from the Crystallography Open Database"}, "ground_state": {"method": "r²SCAN", "program": "our DFT code", "energy_above_hull_meV_per_atom": 11, "magnetic_order_without_4f_moments": "none"}, "notes_on_the_results": {"notes": ["The remaining notes are on the crystal's structure and ground state.", "The crystal's relaxation began in space group R3 with 16 atoms in the primitive cell, and ended within 0.03 Å of the higher symmetry of space group R32."]}, "run_times": {"this_property": ["Our DFT code, r²SCAN relaxation in a fixed cell for the elastic constants, 5 runs (16 atoms, 81 k-points): from 10 s (1 step) to 49 s (8 steps) on 16 vCPUs (AMD EPYC), summing to 2.5 min."]}}